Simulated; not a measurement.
{"formula": "CsCuIBr6", "space_group": "P1", "property": "Bader charges", "method": {"name": "r²SCAN+rVV10, with Bader's analysis of the density", "program": "our DFT code", "known_error": "In our tests on over 100 crystals, our DFT code's and VASP's mean charges of an element differed by 0.01 e in the median, and by about 0.3 e at most, in perchlorates, where our DFT code's match a calculation with all the electrons."}, "notes": ["Sites are numbered by element in the order of the structure's list, and are given only where an element's atoms differ by 0.05 e or more.", "A Bader charge is not an oxidation state: in a salt it's usually smaller, and in an alloy it also counts how the atoms share the space.", "Our own script averages the atoms' charges, and gives any maximum of the density on a bond between two like atoms of a non-metal or metalloid to those atoms.", "The values leave out spin–orbit coupling.", "The remaining notes are on the crystal's structure and ground state.", "Without a U, the gap in r²SCAN+rVV10 of a compound with moments on an open d shell can be several times too narrow.", "r²SCAN+rVV10 can choose the wrong magnetic order, or give one to a crystal that really has none."], "structure": {"cell": {"a": 6.02, "b": 6.665, "c": 8.553, "alpha": 93.71, "beta": 84.17, "gamma": 69.19}, "sites": [["Cs", "1a", 0, 0, 0], ["Cu", "1a", 0.5094, 0.6808, 0.2894], ["I", "1a", 0.3465, 0.3999, 0.6205], ["Br", "1a", 0.1525, 0.7868, 0.496], ["Br", "1a", 0.4563, 1.0275, 0.2306], ["Br", "1a", 0.5051, 0.5192, 0.035], ["Br", "1a", 0.5448, 0.0243, 0.7273], ["Br", "1a", 0.7677, 0.3794, 0.3985], ["Br", "1a", 0.9453, 0.4892, 0.8107]], "relaxed_in": "r²SCAN+rVV10", "starting_structure": "a calculated one from the Alexandria database"}, "values": {"mean_charges_e": {"Cs": 0.86, "Cu": 0.79, "I": 0.76, "Br": -0.4}, "charges_of_unlike_sites_e": {"Br1": -0.37, "Br2": -0.53, "Br3": -0.48, "Br4": -0.35, "Br5": -0.42, "Br6": -0.25}, "mean_basin_volumes_Å3": {"Cs": 38.5, "Cu": 14.9, "I": 31.0, "Br": 37.7}}, "ground_state": {"method": "r²SCAN+rVV10", "program": "our DFT code", "energy_above_hull_meV_per_atom": 62, "magnetic_order": "antiferromagnetic"}, "notes_on_the_results": {"notes": ["The basins leave out 2% of the cell, where the density is under 0.001 electrons per bohr³."]}, "run_times": {"this_property": ["Our DFT code, r²SCAN+rVV10 single point with Bader charges (18 atoms, 60 k-points, spin-polarised): 99 s on 16 vCPUs (Intel Xeon)."]}}